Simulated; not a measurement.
{"formula": "LaOF", "space_group": "R-3m", "property": "refractive index and optical absorption", "method": {"name": "r²SCAN by independent particles, moved to HSE06's gap, without excitons, local fields, phonons or spin–orbit coupling", "program": "dft", "known_error": "In our tests on 54 crystals with direct gaps over 1.2 eV, it missed the refractive index measured below the gap by 3% on average, while Abbe numbers were about a quarter too high, and absorption near the edge was often only half the measured."}, "notes": ["r²SCAN misplaces the f levels of La, so the transitions from or to them are unreliable.", "Coordinates of k are in the reciprocal axes of the conventional cell.", "The remaining notes are on the crystal's structure and ground state.", "The gap in r²SCAN is typically 20 to 30% too narrow, by our tests."], "structure": {"cell": {"a": 4.049, "c": 20.224}, "sites": [["La", "6c", 0, 0, 0.2419], ["O", "6c", 0, 0, 0.1228], ["F", "6c", 0, 0, 0.3706]], "relaxed_in": "r²SCAN", "starting_structure": "a calculated one from the Materials Project"}, "values": {"refractive_index_at_long_wavelengths": 1.82, "electronic_permittivity": 3.3, "refractive_index_at_589_nm": 1.84, "refractive_index_at_589_nm_by_polarisation": {"across c": 1.85, "along c": 1.82}, "birefringence_at_long_wavelengths": 0.022, "birefringence_at_589_nm": 0.024, "abbe_number": 50, "onset_of_direct_absorption_at_1_per_μm_eV": 5.9, "onset_above_band_gap_eV": 0.05, "onset_of_direct_absorption_at_10_per_μm_eV": 6.87, "direct_absorption_at_589_nm_per_μm": 0, "efficiency_of_an_ideal_solar_cell_0.5_μm_thick_by_direct_absorption_percent": 0.0}, "ground_state": {"method": "r²SCAN", "program": "dft", "energy_above_hull_meV_per_atom": 0, "magnetic_order": "none"}, "notes_on_the_results": {"notes": ["Every transition is moved up by 1.19 eV, which makes the least direct gap 5.85 eV, as in HSE06. That is also its band gap.", "The transition across r²SCAN's least direct gap, at a point near k = (0.33, 0.33, 0), is weak: its Kane energy 2|p|²/m is 0.09 eV, as a mean over polarisations (0.00 across c and 0.28 along c). The first transition at that point whose mean Kane energy is 1 eV or more lies 1.14 eV higher.", "Some polarisation reaches 1 per μm at 5.85 eV, and at 6.64 eV all of them do, a spread of 0.78 eV. By axis, it is first reached at 6.64 eV across c and 5.85 eV along c.", "Up to 13 eV, the mean ε₂, smoothed, has peaks of 4.0 at 7.5 eV, 5.6 at 10.8 eV, 6.3 at 11.6 eV and 4.6 at 12.6 eV.", "The onsets share the error of HSE06's gap. In our tests on crystals other than halides to which it gave 4 to 6 eV, HSE06 missed 14 measured band gaps by 0.4 eV on average, nearly always too narrow, and 28 edges of absorption by as much, either way."]}, "run_times": {"this_property": ["HSE06 single point with band energies (6 atoms, 64 k-points, bands at 1 k-point): 8 s on 16 vCPUs (AMD EPYC).", "r²SCAN single point with independent-particle optics, 2 runs (6 atoms, 196 k-points): 10 s (1 k-point for the optics, 37 empty bands) and 4.9 min (45 empty bands) on 4 vCPUs (AMD EPYC).", "Together these used 22 vCPU-minutes."]}}